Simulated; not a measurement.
{"formula": "CaPt6Ga12", "space_group": "R-3m", "property": "plasma frequency and Fermi velocity", "method": {"name": "r²SCAN", "program": "The DFT code and BoltzTraP2 26.3.1", "known_error": "In our tests on 28 metals, its plasma frequencies missed the measured ones by 13% in the median and were mostly too high, most of all in the magnets Fe and FeSn, at 1.7 and 2.6 times the measured."}, "notes": ["BoltzTraP2 interpolated the bands from 4237 irreducible k-points. The sums over the Fermi surface are at 300 K, without spin–orbit coupling. The plasma frequency is Drude's, unscreened. All electrons are taken to have one mean free path λ, which isn't calculated. Correlations that make electrons heavier are left out."], "structure": {"cell": {"a": 11.336, "c": 8.732}, "sites": [["Ca", "3a", 0, 0, 0], ["Pt", "18h", 0.1428, 0.8572, 0.5726], ["Ga", "18g", 0.3886, 0, 0.5], ["Ga", "18h", 0.0845, 0.9155, 0.3107]], "relaxed_in": "r²SCAN", "starting_structure": "a calculated one from the Alexandria database"}, "values": {"plasma_frequency_eV": 2.17, "rms_fermi_velocity_1e5_m_per_s": 4.45, "resistivity_times_mean_free_path_1e-16_ohm_m2": 50.8, "lowest_plasma_frequency_eV": 2.13, "highest_plasma_frequency_eV": 2.19, "resistivity_times_mean_free_path_along_best_axis_1e-16_ohm_m2": 50.3, "resistivity_times_mean_free_path_along_worst_axis_1e-16_ohm_m2": 51.1}, "ground_state": {"method": "r²SCAN", "program": "dft", "energy_above_hull_meV_per_atom": 71, "magnetic_order": "none"}, "notes_on_the_results": {"notes": ["The plasma frequency is 2.19 eV in the ab plane and 2.13 along c, with a root mean square of 2.17. On their own k-mesh, these sums have 0.16 states per eV and atom at the Fermi level.", "The resistivity times λ is 51.1 × 10⁻¹⁶ Ω m² in the ab plane and 50.3 along c, with a harmonic mean of 50.8."]}, "run_times": {"this_property": ["r²SCAN single point with band energies, 15 runs (19 atoms, 175 k-points): from 7 s (bands at 34 k-points) to 4.8 min (bands at 1,060 k-points) on 16 vCPUs, summing to 27 min.", "BoltzTraP2, band interpolation and Boltzmann transport, 5 runs (19 atoms, 5 bands): from 3 s (34 irreducible k-points) to 12 s (1,335 irreducible k-points) on 4 vCPUs (AMD EPYC), summing to 29 s.", "BoltzTraP2, band interpolation and Boltzmann transport (19 atoms, 5 bands, 4,237 irreducible k-points): 57 s on 32 vCPUs (AMD EPYC).", "Together these used 7.8 vCPU-hours."]}}